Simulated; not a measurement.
{"film": "amorphous Ga–Zn oxide (Ga:Zn = 1:2)", "defect": "none", "method": "Plane-wave PAW DFT in VASP 6.6.1, with the potentials In_d, Ga_d_GW, Zn, O and H, at 450 eV, in a periodic amorphous cell of about 72 metal atoms, made self-consistent at the one k-point (¼, ¼, ¼). Each run begins with a rough one in PBEsol, which in a charged cell gives a BRMIX warning, as it starts from neutral atoms. Every run is a single point at a structure that r²SCAN relaxed in our DFT code, in a cell that a learned potential had quenched. The O K edge is the absorption of X-rays by one O's 1s electron, in the dipole approximation, as the mean of three polarisations. The cell is made self-consistent, without spin, with a whole 1s electron or half of one taken from that O and from the cell, in the meta-GGA r²SCAN or LAK. With that density held, the empty levels are found at four special k-points. A line's energy is its level, plus the cost in total energy of the whole hole in the same functional, plus one constant for each method, which puts crystalline ZnO's highest peak at 537.6 eV, the median of seven published spectra, which span 1.1 eV. Lines are Gaussians, 1 eV wide at half height, and there are no vibrations or excitations of a second electron. Everything is for 528 to 548 eV. The edge is where the cross-section first reaches 0.25 Mb, the mean energy is weighted by it, and a peak is a maximum that stands out by 3% of the highest. An initial-state shift is the depth of r²SCAN's 1s level with no hole, less the mean in the perfect cell. The O were drawn at random. In, Ga and Zn count as bonded to O within 2.65, 2.35 and 2.5 Å, and to H within 2.45, 2.2 and 2.25, and H to O within 1.3.", "film's_making": "The film is modelled by 7 cubic, periodic and stoichiometric cells of 156 atoms, with no surface and no hydrogen of their own. A learned potential cooled each from a melt, at 30 K/ps from 1,900 to 700 K, at no pressure. Most compositions were cooled more slowly, but those like this one then tend to crystallise. 1 more of this film's cells was dropped for beginning to crystallise. r²SCAN relaxed the cells to zero pressure, though a cube keeps a shear stress of about 1 GPa, and aged them: it put a vacancy (neutral, and +2) or a proton at each O, or a hydride beside each metal atom, relaxed, undid that and relaxed again, and kept any form that was over 0.04 eV lower with no O–O or metal–metal bond. A wider search can still find lower ones. A sputtered or ALD film isn't made so, and its structure may differ.", "known_errors": "At three sites in r²SCAN with a whole hole, a 3×3×3 mesh in place of the four k-points changed the cross-section by 1% on average, and moved the edge and peaks by at most 0.1 eV, though a faint peak can come or go. No larger cell was tried, and no second code has repeated a spectrum.", "lab_check": "Six measured peaks of crystalline β-Ga₂O₃, In₂O₃ and Mg(OH)₂ were compared with our nearest ones. On the scale that we had fixed beforehand, from the highest peaks of ZnO and MgO, r²SCAN's with a whole hole were 1.0 eV off on average, or 30% of the peaks' spacing, which misses our bar of 15%. That matched different peaks of MgO, so after seeing the spectra we set the scale here on ZnO alone. On it the miss is 0.5 eV (15%) with a whole hole in either functional, which is no fresh test. Half a hole does as well on the oxides, but gives no separate first peak in the hydroxide. The heights weren't checked, and we found no measured spectrum of a film like these or of a defect.", "series": "O K edges: perfect cells of amorphous Ga–Zn oxide (Ga:Zn = 1:2)", "cell": {"name": "cell 6", "atoms": "Ga24 Zn48 O84", "side_Å": 12.54, "film's_density_g/cm³": 5.14}, "atoms": [{"O": "atom 88", "neighbours_(and_how_many_O_each_metal_has)": "Ga at 1.83 Å (4 O), Ga at 1.87 Å (4 O), Zn at 2.03 Å (4 O)", "initial-state_shift_in_r²SCAN_eV": 0.45, "cross-section_in_Mb_at_every_0.5_eV_from_528_eV": {"r²SCAN, whole hole": "0.00 0.00 0.00 0.00 0.00 0.00 0.00 0.02 0.07 0.20 0.46 0.81 1.11 1.24 1.35 1.25 1.07 0.94 0.77 0.62 0.57 0.61 0.59 0.51 0.45 0.43 0.41 0.40 0.40 0.39 0.37 0.37 0.41 0.40 0.35 0.32 0.32 0.32 0.31 0.32 0.35"}, "peaks_in_eV_(and_Mb)": {"r²SCAN, whole hole": "535.0 (1.35), 538.6 (0.62), 544.1 (0.42)", "r²SCAN, half a hole": "535.8 (1.39), 543.7 (0.51)", "LAK, whole hole": "534.8 (1.36), 544.1 (0.41)"}, "edge_eV": {"r²SCAN, whole hole": 532.61, "r²SCAN, half a hole": 532.81, "LAK, whole hole": 532.51}, "mean_energy_eV": {"r²SCAN, whole hole": 538.45, "r²SCAN, half a hole": 538.87, "LAK, whole hole": 538.38}}, {"O": "atom 122", "neighbours_(and_how_many_O_each_metal_has)": "Zn at 1.86 Å (4 O), Zn at 1.88 Å (4 O), Zn at 1.91 Å (4 O)", "initial-state_shift_in_r²SCAN_eV": -0.68, "cross-section_in_Mb_at_every_0.5_eV_from_528_eV": {"r²SCAN, whole hole": "0.00 0.00 0.00 0.00 0.00 0.03 0.08 0.20 0.39 0.58 0.67 0.72 0.74 0.79 0.88 0.98 0.94 0.89 0.79 0.67 0.67 0.67 0.57 0.49 0.46 0.46 0.43 0.38 0.34 0.31 0.31 0.32 0.35 0.39 0.40 0.42 0.43 0.44 0.45 0.46 0.44"}, "peaks_in_eV_(and_Mb)": {"r²SCAN, whole hole": "535.6 (0.99), 538.2 (0.69)", "r²SCAN, half a hole": "536.2 (1.12), 538.1 (0.97)", "LAK, whole hole": "535.5 (0.96)"}, "edge_eV": {"r²SCAN, whole hole": 531.65, "r²SCAN, half a hole": 531.41, "LAK, whole hole": 531.51}, "mean_energy_eV": {"r²SCAN, whole hole": 538.63, "r²SCAN, half a hole": 538.84, "LAK, whole hole": 538.54}}, {"O": "atom 110", "neighbours_(and_how_many_O_each_metal_has)": "Ga at 1.87 Å (4 O), Zn at 1.94 Å (4 O), Zn at 2.02 Å (4 O), Zn at 2.06 Å (4 O)", "initial-state_shift_in_r²SCAN_eV": 0.48, "cross-section_in_Mb_at_every_0.5_eV_from_528_eV": {"r²SCAN, whole hole": "0.00 0.00 0.00 0.00 0.00 0.00 0.00 0.01 0.05 0.15 0.31 0.53 0.83 1.07 1.23 1.19 1.07 1.03 0.95 0.98 1.08 1.00 0.79 0.68 0.67 0.57 0.40 0.31 0.29 0.27 0.22 0.20 0.23 0.26 0.29 0.34 0.36 0.37 0.38 0.39 0.37"}, "peaks_in_eV_(and_Mb)": {"r²SCAN, whole hole": "535.1 (1.24), 538.1 (1.09)", "r²SCAN, half a hole": "535.7 (1.15), 538.1 (1.43), 546.9 (0.44)", "LAK, whole hole": "535.0 (1.20), 538.0 (1.06)"}, "edge_eV": {"r²SCAN, whole hole": 532.84, "r²SCAN, half a hole": 532.87, "LAK, whole hole": 532.76}, "mean_energy_eV": {"r²SCAN, whole hole": 538.58, "r²SCAN, half a hole": 538.96, "LAK, whole hole": 538.54}}, {"O": "atom 132", "neighbours_(and_how_many_O_each_metal_has)": "Zn at 1.86 Å (3 O), Zn at 1.95 Å (4 O), Zn at 1.96 Å (4 O), Zn at 2.08 Å (4 O)", "initial-state_shift_in_r²SCAN_eV": -0.13, "cross-section_in_Mb_at_every_0.5_eV_from_528_eV": {"r²SCAN, whole hole": "0.00 0.00 0.00 0.00 0.00 0.00 0.01 0.06 0.19 0.36 0.51 0.66 0.74 0.84 1.05 1.14 1.04 0.94 0.96 0.94 0.80 0.71 0.71 0.68 0.55 0.42 0.39 0.41 0.39 0.35 0.36 0.39 0.41 0.44 0.44 0.39 0.33 0.33 0.34 0.34 0.34"}, "peaks_in_eV_(and_Mb)": {"r²SCAN, whole hole": "535.4 (1.14), 544.8 (0.45)", "r²SCAN, half a hole": "537.2 (1.26), 539.1 (0.97), 544.5 (0.55)", "LAK, whole hole": "535.2 (1.11), 541.5 (0.40), 544.7 (0.43)"}, "edge_eV": {"r²SCAN, whole hole": 532.18, "r²SCAN, half a hole": 532.1, "LAK, whole hole": 532.03}, "mean_energy_eV": {"r²SCAN, whole hole": 538.69, "r²SCAN, half a hole": 539.03, "LAK, whole hole": 538.6}}, {"O": "atom 83", "neighbours_(and_how_many_O_each_metal_has)": "Ga at 1.88 Å (4 O), Zn at 1.98 Å (4 O), Zn at 2.00 Å (4 O), Zn at 2.04 Å (4 O)", "initial-state_shift_in_r²SCAN_eV": 0.89, "cross-section_in_Mb_at_every_0.5_eV_from_528_eV": {"r²SCAN, whole hole": "0.00 0.00 0.00 0.00 0.00 0.00 0.00 0.00 0.02 0.07 0.23 0.52 0.91 1.22 1.35 1.23 1.19 1.31 1.33 1.18 0.86 0.65 0.57 0.51 0.43 0.33 0.30 0.30 0.29 0.28 0.28 0.30 0.32 0.33 0.35 0.35 0.37 0.38 0.38 0.36 0.33"}, "peaks_in_eV_(and_Mb)": {"r²SCAN, whole hole": "535.0 (1.35), 536.8 (1.34), 546.7 (0.38)", "r²SCAN, half a hole": "537.2 (1.79), 546.5 (0.44)", "LAK, whole hole": "534.8 (1.27), 536.8 (1.29), 546.8 (0.38)"}, "edge_eV": {"r²SCAN, whole hole": 533.05, "r²SCAN, half a hole": 533.05, "LAK, whole hole": 532.94}, "mean_energy_eV": {"r²SCAN, whole hole": 538.51, "r²SCAN, half a hole": 538.88, "LAK, whole hole": 538.44}}, {"O": "atom 115", "neighbours_(and_how_many_O_each_metal_has)": "Ga at 1.84 Å (4 O), Zn at 1.92 Å (4 O), Zn at 1.92 Å (4 O)", "initial-state_shift_in_r²SCAN_eV": -0.41, "cross-section_in_Mb_at_every_0.5_eV_from_528_eV": {"r²SCAN, whole hole": "0.00 0.00 0.00 0.00 0.00 0.01 0.03 0.09 0.22 0.39 0.57 0.76 0.85 0.88 0.85 0.84 0.85 0.84 0.79 0.76 0.83 0.90 0.87 0.77 0.67 0.52 0.42 0.43 0.42 0.40 0.36 0.32 0.31 0.30 0.30 0.30 0.29 0.32 0.37 0.39 0.43"}, "peaks_in_eV_(and_Mb)": {"r²SCAN, whole hole": "534.5 (0.88), 538.6 (0.90)", "r²SCAN, half a hole": "538.7 (1.07)", "LAK, whole hole": "534.3 (0.86), 538.5 (0.86)"}, "edge_eV": {"r²SCAN, whole hole": 532.09, "r²SCAN, half a hole": 532.05, "LAK, whole hole": 532.03}, "mean_energy_eV": {"r²SCAN, whole hole": 538.63, "r²SCAN, half a hole": 538.99, "LAK, whole hole": 538.57}}, {"O": "atom 107", "neighbours_(and_how_many_O_each_metal_has)": "Ga at 1.86 Å (4 O), Ga at 1.91 Å (5 O), Zn at 1.94 Å (4 O)", "initial-state_shift_in_r²SCAN_eV": 0.01, "cross-section_in_Mb_at_every_0.5_eV_from_528_eV": {"r²SCAN, whole hole": "0.00 0.00 0.00 0.00 0.00 0.00 0.01 0.03 0.08 0.20 0.40 0.66 0.90 1.11 1.21 1.02 0.86 0.89 0.96 0.88 0.78 0.73 0.68 0.67 0.66 0.57 0.51 0.49 0.48 0.45 0.39 0.32 0.29 0.29 0.30 0.33 0.34 0.33 0.32 0.33 0.34"}, "peaks_in_eV_(and_Mb)": {"r²SCAN, whole hole": "534.9 (1.21), 537.0 (0.96)", "r²SCAN, half a hole": "535.0 (1.06), 536.9 (1.23)", "LAK, whole hole": "534.8 (1.17), 536.9 (0.95)"}, "edge_eV": {"r²SCAN, whole hole": 532.65, "r²SCAN, half a hole": 532.68, "LAK, whole hole": 532.6}, "mean_energy_eV": {"r²SCAN, whole hole": 538.66, "r²SCAN, half a hole": 539.06, "LAK, whole hole": 538.64}}, {"O": "atom 86", "neighbours_(and_how_many_O_each_metal_has)": "Ga at 1.83 Å (4 O), Ga at 1.99 Å (5 O), Zn at 2.05 Å (4 O), Zn at 2.43 Å (5 O)", "initial-state_shift_in_r²SCAN_eV": -0.14, "cross-section_in_Mb_at_every_0.5_eV_from_528_eV": {"r²SCAN, whole hole": "0.00 0.00 0.00 0.00 0.00 0.01 0.04 0.11 0.23 0.39 0.61 0.81 0.92 0.98 1.03 1.06 0.97 0.86 0.84 0.78 0.70 0.65 0.60 0.52 0.47 0.47 0.47 0.49 0.58 0.58 0.52 0.49 0.48 0.43 0.38 0.37 0.36 0.35 0.31 0.28 0.28"}, "peaks_in_eV_(and_Mb)": {"r²SCAN, whole hole": "535.4 (1.06), 542.2 (0.59)", "r²SCAN, half a hole": "536.6 (1.15), 542.1 (0.75)", "LAK, whole hole": "535.4 (1.06), 542.3 (0.58)"}, "edge_eV": {"r²SCAN, whole hole": 532.08, "r²SCAN, half a hole": 532.14, "LAK, whole hole": 532.04}, "mean_energy_eV": {"r²SCAN, whole hole": 538.65, "r²SCAN, half a hole": 539.02, "LAK, whole hole": 538.64}}], "mean_spectrum_of_those_atoms": {"cross-section_in_Mb_at_every_0.5_eV_from_528_eV": {"r²SCAN, whole hole": "0.00 0.00 0.00 0.00 0.00 0.01 0.02 0.06 0.15 0.29 0.47 0.69 0.87 1.02 1.12 1.09 1.00 0.96 0.92 0.85 0.79 0.74 0.67 0.60 0.55 0.47 0.42 0.40 0.40 0.38 0.35 0.34 0.35 0.35 0.35 0.35 0.35 0.35 0.36 0.36 0.36", "r²SCAN, half a hole": "0.00 0.00 0.00 0.00 0.00 0.02 0.04 0.10 0.18 0.28 0.40 0.54 0.68 0.87 1.03 1.08 1.10 1.14 1.16 1.11 1.06 0.98 0.89 0.81 0.73 0.63 0.57 0.54 0.52 0.48 0.44 0.43 0.43 0.42 0.41 0.40 0.41 0.41 0.41 0.40 0.40", "LAK, whole hole": "0.00 0.00 0.00 0.00 0.00 0.01 0.03 0.08 0.18 0.32 0.49 0.70 0.88 1.02 1.09 1.03 0.95 0.92 0.88 0.82 0.76 0.71 0.63 0.57 0.52 0.45 0.40 0.38 0.38 0.38 0.35 0.33 0.34 0.35 0.34 0.34 0.34 0.35 0.35 0.35 0.35"}, "peaks_in_eV_(and_Mb)": {"r²SCAN, whole hole": "535.1 (1.13)", "r²SCAN, half a hole": "536.9 (1.16)", "LAK, whole hole": "535.0 (1.09)"}, "edge_eV": {"r²SCAN, whole hole": 532.36, "r²SCAN, half a hole": 532.37, "LAK, whole hole": 532.27}, "mean_energy_eV": {"r²SCAN, whole hole": 538.6, "r²SCAN, half a hole": 538.96, "LAK, whole hole": 538.55}}, "run_times": ["r²SCAN ground state, with core levels and field gradients, in VASP (156 atoms): 522 s on 16 vCPUs (AMD EPYC).", "r²SCAN single point with a core hole, and its absorption at that density, in VASP, 8 runs (156 atoms): 1,228 to 2,113 s each on 16 vCPUs (AMD EPYC, Intel Xeon).", "r²SCAN single point with half a core hole, and its absorption at that density, in VASP, 8 runs (156 atoms): 1,245 to 2,177 s each on 16 vCPUs (AMD EPYC, Intel Xeon).", "LAK single point with a core hole, and its absorption at that density, in VASP, 8 runs (156 atoms): 1,593 to 1,987 s each on 16 vCPUs (AMD EPYC, Intel Xeon).", "LAK ground state, with core levels and field gradients, in VASP (156 atoms): 619 s on 16 vCPUs (AMD EPYC)."]}